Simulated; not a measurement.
{"material": "amorphous SiO₂/largely crystalline HfO₂ with an oxide layer of 50% Mg and 50% Sr, at 10.9×10¹⁴ cations/cm²", "family": "thinner and thicker dipole layers between amorphous silica and largely crystalline hafnia", "design": {"dopant": "Mg", "codopant": "Sr", "share": 50, "cations": 12}, "added_cations_1e14_per_cm2": {"Mg": 5.44, "Sr": 5.44}, "method": "Learned potentials made this structure. NEP89 quenched the two films, and PET-MAD relaxed them, and then, with every mass set to 25 u, melted the middle of the stack at 5000 K, held it at 3200 K for 4.5 ps, cooled it to 1400 K in 9 ps and then to 100 K, and relaxed it. r²SCAN at 500 eV (PAW, Γ point, dipole correction) then relaxed it for up to 12 steps, towards 0.12 eV/Å. Atoms tagged 0 stayed where the potentials put them, and those tagged 2 moved as one body. The undoped stacks' and crystalline oxides' values were calculated beforehand in the DFT code, with the same PAW files. A threshold shift is the vacuum step of a blank, which is the same stack with a layer of HfO₂, less this stack's. The blank's layer has as many cations as this one. What HSE06 adds to the blank is taken from a blank with eight. No cell was tested for whether bonds still join the silica to the hafnia.", "check_against_measurements": "At this dose the method failed its check. With La, Al and Y, mean shifts from the blank were 0.37 V off, where predicting no shift gives 0.29, though the three came out in the measured order. From the stack with no layer, which wasn't the check's zero, they were 0.20 V off. The measured values were interpolated or scaled from other doses, and the other elements and quantities are unchecked at this one. Measured with Mg alone, in other stacks: −0.2 V (Ritzenthaler et al., ICICDT 2015) and −0.5 V (Sato et al., VLSI Symposium 2008), both at unknown doses. Measured with Sr alone, in other stacks: the most negative of five caps of unknown dose (Kirsch et al., Applied Physics Letters, 2008), whose shifts were 0.25 to 0.6 V in size (Sivasubramani et al., VLSI Symposium 2007).", "limits": "There is no silicon channel, gate metal or fixed charge, and the layer was put at the interface by hand. The potentials have no explicit long-range electrostatics. PET-MAD's energies favour large dipoles more than r²SCAN's do, so it probably exaggerates differences between layers. The slab's free faces can set its gap. The melt's height is fixed by an assumed volume for each oxide, which the added thickness mostly repeats.", "note": "This is one small glass. Its step scatters from glass to glass by 0.6 to 1.2 V, depending on the layer, so only the mean of many is a prediction. A state's shares are as the DFT code divides it among the atoms, and another division would give other shares.", "zero_of_the_shifts": "The blank only adds HfO₂ to HfO₂, which should shift nothing, yet its vacuum step lies 0.41 ± 0.05 V from that of the stack with no layer, for an unknown cause. So the zero of these shifts is unsure by about that much, and those from the blank were mostly more negative than the measured ones.", "threshold_shift_of_all_cells_V": {"mean": -1.234, "standard_error": 0.091, "cells": 128, "mean_from_the_stack_with_no_layer": -0.824}, "r2SCAN": {"vacuum_step_hafnia_less_silica_eV": -0.226, "slab_gap_eV": 4.008, "highest_filled_state_shares": {"O": 0.95, "Si": 0.0, "Hf": 0.05, "Mg": 0.0, "Sr": 0.0}, "lowest_empty_state_shares": {"O": 0.62, "Si": 0.21, "Hf": 0.08, "Mg": 0.04, "Sr": 0.05}, "threshold_shift_V": -1.619, "largest_force_left_eV_per_angstrom": 0.856, "dopants": {"Mg": {"effective_coordination_number": 4.04, "oxygen_bond_angstrom": 2.008, "share_of_its_oxygens_on_Si": 0.53, "share_of_its_oxygens_on_Hf": 0.58}, "Sr": {"effective_coordination_number": 5.21, "oxygen_bond_angstrom": 2.504, "share_of_its_oxygens_on_Si": 0.45, "share_of_its_oxygens_on_Hf": 0.59}}, "Si_O_Si_bridges": 41, "oxygens_on_one_Si": 14, "O_O_bonds": 0}, "structure_from_the_learned_potentials": {"cell_angstrom": [10.5, 10.5, 30.0], "elements": "O O Si O O O O Si Si O O Si O O O Si O O Si Si Si O O Si O O O Si O O Si Si O O O O O Si Si O O O Si Si O O Si O O Si O O O O O O O O O Si O Si Si O O O O Si Si O O Si O Hf O Hf O Hf Hf O O Hf Hf O O O O Hf O O O O O O O Hf O Hf O Hf O Hf O O Hf O O Hf O O O Hf O Hf O O O O O Hf O O O Hf O O O O Hf Hf O Hf Hf Hf O O O Hf O O O O O Hf Mg O O Sr O O O O Mg Mg Mg O O O Mg O Sr Sr O Sr Sr Sr O Mg", "tags": "011101000101001110010010000011001100010010101110111010100001101011110111112211121121222211222112111112122111222222221111121112121221121222211222111111111111111111111111", "positions_angstrom": [[2.293, 9.936, 7.403], [3.362, 6.695, 12.828], [4.738, 7.193, 12.053], [1.092, 5.489, 11.929], [10.026, 10.475, 7.609], [9.339, 9.034, 11.223], [7.614, 9.796, 6.3], [3.198, 8.731, 6.809], [0.568, 2.601, 8.876], [10.158, 7.806, 15.928], [9.346, 1.275, 5.512], [10.163, 6.513, 14.875], [1.461, 1.271, 8.884], [9.196, 4.045, 5.643], [5.754, 4.627, 16.183], [5.235, 5.451, 9.564], [7.847, 9.447, 13.344], [6.15, 9.936, 8.455], [1.002, 10.329, 8.303], [5.9, 3.433, 15.076], [3.392, 6.002, 7.685], [3.493, 7.612, 7.962], [1.166, 6.783, 14.188], [0.441, 7.893, 6.009], [5.853, 1.203, 6.494], [0.282, 7.858, 7.65], [1.754, 5.787, 7.752], [6.083, 5.442, 6.951], [7.159, 10.438, 10.709], [4.684, 0.546, 10.659], [0.398, 6.431, 8.461], [9.341, 2.633, 6.432], [4.644, 6.658, 10.516], [2.587, 3.301, 11.841], [2.081, 8.043, 5.737], [0.166, 2.857, 7.334], [4.703, 9.292, 6.327], [1.264, 3.974, 11.397], [6.062, 10.117, 6.839], [10.09, 9.16, 5.428], [8.683, 0.455, 15.587], [6.029, 2.026, 8.954], [1.472, 0.579, 13.161], [9.2, 10.286, 6.203], [0.918, 9.406, 9.634], [1.057, 3.89, 9.741], [1.744, 6.756, 12.676], [9.614, 5.577, 7.865], [8.808, 1.095, 12.207], [4.511, 10.393, 12.209], [9.759, 2.057, 9.797], [6.267, 6.156, 8.394], [5.56, 0.691, 13.108], [4.55, 5.86, 6.484], [1.281, 8.081, 11.87], [10.116, 6.56, 5.497], [7.469, 5.895, 6.178], [5.995, 3.833, 6.955], [8.076, 2.392, 7.412], [6.01, 0.5, 9.678], [6.052, 6.699, 12.85], [9.087, 5.544, 6.288], [10.026, 1.784, 11.359], [3.85, 4.76, 8.655], [0.736, 9.879, 13.961], [3.023, 0.177, 12.799], [6.034, 4.485, 10.549], [0.244, 8.404, 10.667], [6.465, 2.39, 7.437], [10.283, 3.301, 11.992], [0.044, 6.911, 9.968], [8.228, 10.056, 11.864], [4.394, 3.501, 14.405], [8.046, 3.519, 20.159], [4.634, 0.547, 22.563], [8.126, 1.809, 24.142], [3.521, 6.999, 16.483], [1.471, 2.455, 20.657], [0.72, 4.107, 17.172], [6.372, 2.96, 24.571], [4.73, 8.808, 12.067], [6.661, 8.593, 17.566], [9.872, 4.395, 23.04], [1.326, 3.674, 19.04], [4.633, 5.797, 22.557], [9.879, 0.518, 24.516], [1.123, 0.552, 22.558], [4.628, 7.056, 24.139], [10.154, 5.04, 15.538], [8.967, 6.734, 13.803], [9.882, 8.21, 24.569], [8.129, 8.525, 22.756], [4.631, 8.524, 22.75], [6.33, 9.631, 20.866], [2.503, 4.315, 21.048], [4.627, 1.809, 24.142], [6.5, 4.554, 20.951], [3.688, 7.581, 18.323], [7.526, 10.376, 18.328], [4.918, 0.674, 16.985], [3.264, 0.745, 16.036], [1.124, 1.81, 24.141], [10.24, 9.751, 17.974], [1.123, 3.276, 22.749], [1.125, 7.06, 24.136], [3.016, 9.667, 20.805], [9.927, 4.263, 20.876], [9.224, 0.838, 17.537], [6.383, 0.519, 24.514], [4.626, 3.271, 22.747], [2.876, 5.767, 24.501], [9.879, 9.647, 23.042], [8.122, 5.802, 22.558], [2.875, 4.39, 23.037], [8.124, 3.276, 22.751], [1.118, 5.8, 22.556], [5.987, 9.722, 15.978], [4.717, 1.659, 18.67], [8.263, 7.701, 18.596], [7.96, 0.305, 20.386], [9.76, 9.858, 20.903], [2.876, 8.207, 24.567], [1.115, 0.946, 19.471], [4.666, 0.494, 20.335], [8.971, 1.807, 19.377], [6.377, 5.767, 24.515], [3.31, 1.914, 20.794], [6.376, 8.209, 24.572], [10.144, 7.716, 18.115], [6.382, 9.642, 23.045], [8.134, 0.552, 22.56], [1.158, 9.58, 19.977], [1.144, 5.594, 20.162], [6.375, 4.394, 23.041], [6.62, 1.81, 20.539], [9.874, 2.961, 24.569], [2.876, 0.518, 24.509], [8.128, 7.057, 24.143], [2.875, 2.959, 24.567], [0.322, 5.825, 18.156], [4.772, 9.496, 18.349], [1.128, 8.527, 22.745], [9.873, 5.768, 24.511], [2.879, 9.643, 23.042], [7.171, 7.572, 14.213], [0.783, 0.843, 11.688], [7.16, 7.302, 16.12], [7.062, 6.958, 20.648], [2.417, 3.999, 16.242], [0.354, 7.532, 20.046], [2.942, 6.174, 19.435], [6.104, 1.956, 15.793], [2.84, 2.438, 15.11], [9.516, 9.423, 14.667], [3.87, 5.212, 15.734], [1.93, 8.633, 18.253], [10.166, 2.477, 16.817], [1.32, 1.899, 14.063], [6.818, 0.375, 14.624], [7.792, 4.5, 18.557], [7.839, 5.154, 12.12], [9.486, 2.696, 14.531], [5.698, 6.981, 18.481], [2.169, 8.998, 15.742], [4.479, 3.937, 19.772], [4.83, 2.946, 12.014], [7.063, 3.608, 13.932], [6.921, 5.699, 17.314]]}, "structure_after_r2SCAN": {"cell_angstrom": [10.5, 10.5, 30.0], "elements": "O O Si O O O O Si Si O O Si O O O Si O O Si Si Si O O Si O O O Si O O Si Si O O O O O Si Si O O O Si Si O O Si O O Si O O O O O O O O O Si O Si Si O O O O Si Si O O Si O Hf O Hf O Hf Hf O O Hf Hf O O O O Hf O O O O O O O Hf O Hf O Hf O Hf O O Hf O O Hf O O O Hf O Hf O O O O O Hf O O O Hf O O O O Hf Hf O Hf Hf Hf O O O Hf O O O O O Hf Mg O O Sr O O O O Mg Mg Mg O O O Mg O Sr Sr O Sr Sr Sr O Mg", "tags": "011101000101001110010010000011001100010010101110111010100001101011110111112211121121222211222112111112122111222222221111121112121221121222211222111111111111111111111111", "positions_angstrom": [[2.293, 9.936, 7.403], [3.533, 6.737, 12.867], [4.857, 7.226, 11.997], [1.428, 5.501, 11.722], [10.026, 10.475, 7.609], [9.413, 9.072, 11.205], [7.614, 9.796, 6.3], [3.198, 8.731, 6.809], [0.568, 2.601, 8.876], [10.146, 7.728, 15.65], [9.346, 1.275, 5.512], [10.217, 6.508, 14.586], [1.461, 1.271, 8.884], [9.196, 4.045, 5.643], [5.874, 4.981, 15.801], [5.23, 5.454, 9.542], [7.936, 9.56, 13.322], [6.15, 9.936, 8.455], [1.002, 10.329, 8.303], [5.979, 3.703, 14.789], [3.392, 6.002, 7.685], [3.493, 7.612, 7.962], [1.269, 6.704, 14.035], [0.441, 7.893, 6.009], [5.853, 1.203, 6.494], [0.282, 7.858, 7.65], [1.754, 5.787, 7.752], [6.083, 5.442, 6.951], [7.244, 10.494, 10.684], [4.713, 0.526, 10.616], [0.398, 6.431, 8.461], [9.341, 2.633, 6.432], [4.633, 6.655, 10.483], [2.713, 3.182, 11.692], [2.081, 8.043, 5.737], [0.166, 2.857, 7.334], [4.703, 9.292, 6.327], [1.432, 3.955, 11.296], [6.062, 10.117, 6.839], [10.09, 9.16, 5.428], [8.695, 0.862, 15.477], [6.029, 2.026, 8.954], [1.498, 0.643, 13.062], [9.2, 10.286, 6.203], [0.96, 9.385, 9.604], [1.13, 3.892, 9.661], [1.924, 6.76, 12.576], [9.614, 5.577, 7.865], [8.876, 1.183, 12.165], [4.534, 10.406, 12.171], [9.746, 2.115, 9.77], [6.267, 6.156, 8.394], [5.574, 0.743, 13.041], [4.55, 5.86, 6.484], [1.424, 8.084, 11.789], [10.116, 6.56, 5.497], [7.469, 5.895, 6.178], [5.995, 3.833, 6.955], [8.076, 2.392, 7.412], [6.053, 0.498, 9.679], [6.23, 6.754, 12.666], [9.087, 5.544, 6.288], [10.093, 1.854, 11.322], [3.85, 4.76, 8.655], [0.702, 9.991, 13.863], [3.034, 0.126, 12.756], [6.089, 4.486, 10.445], [0.302, 8.407, 10.666], [6.465, 2.39, 7.437], [10.42, 3.375, 11.905], [0.036, 6.917, 9.964], [8.331, 10.124, 11.851], [4.492, 3.752, 14.091], [8.133, 3.75, 19.83], [4.731, 0.742, 22.244], [8.223, 2.004, 23.822], [3.627, 7.328, 16.269], [1.486, 2.585, 20.276], [0.893, 4.34, 16.851], [6.469, 3.155, 24.251], [4.814, 8.833, 12.01], [6.812, 8.877, 17.346], [9.969, 4.59, 22.72], [1.427, 3.83, 18.713], [4.73, 5.992, 22.238], [9.976, 0.714, 24.197], [1.219, 0.747, 22.239], [4.725, 7.252, 23.82], [10.167, 5.056, 15.286], [9.077, 6.659, 13.458], [9.978, 8.405, 24.249], [8.226, 8.72, 22.436], [4.727, 8.719, 22.431], [6.456, 9.826, 20.556], [2.558, 4.468, 20.726], [4.723, 2.004, 23.822], [6.599, 4.778, 20.626], [3.806, 7.853, 18.111], [7.871, 10.532, 18.119], [4.983, 0.992, 16.742], [3.33, 1.038, 15.808], [1.22, 2.005, 23.821], [10.399, 9.842, 16.838], [1.22, 3.471, 22.43], [1.222, 7.255, 23.816], [3.169, 9.821, 20.558], [10.015, 4.501, 20.547], [9.576, 1.063, 17.362], [6.479, 0.714, 24.194], [4.722, 3.466, 22.428], [2.972, 5.962, 24.182], [9.975, 9.842, 22.723], [8.218, 5.998, 22.239], [2.971, 4.585, 22.717], [8.22, 3.47, 22.432], [1.214, 5.995, 22.236], [6.082, 10.029, 15.855], [4.834, 1.992, 18.406], [8.465, 7.909, 18.28], [8.082, 0.525, 20.12], [9.843, 10.003, 20.596], [2.973, 8.402, 24.248], [1.035, 0.965, 19.075], [4.824, 0.738, 20.014], [9.146, 2.047, 19.21], [6.473, 5.962, 24.196], [3.29, 2.024, 20.42], [6.473, 8.404, 24.253], [10.348, 7.943, 17.777], [6.478, 9.837, 22.725], [8.231, 0.747, 22.241], [1.315, 9.678, 19.899], [1.235, 5.772, 19.861], [6.471, 4.589, 22.722], [6.688, 1.997, 20.221], [9.97, 3.156, 24.249], [2.973, 0.713, 24.19], [8.224, 7.252, 23.824], [2.972, 3.154, 24.248], [0.456, 6.043, 17.846], [4.873, 9.832, 18.185], [1.225, 8.722, 22.426], [9.969, 5.963, 24.192], [2.976, 9.838, 22.723], [7.406, 7.671, 13.953], [0.838, 0.883, 11.57], [7.284, 7.625, 15.869], [7.262, 7.195, 20.338], [2.578, 4.314, 15.915], [0.462, 7.713, 19.783], [3.048, 6.392, 19.13], [6.129, 2.266, 15.578], [2.931, 2.703, 14.805], [9.642, 9.666, 15.0], [3.973, 5.58, 15.342], [1.958, 8.861, 18.093], [10.453, 2.642, 16.571], [1.382, 2.006, 13.895], [6.933, 0.611, 14.489], [7.897, 4.701, 18.211], [7.977, 5.191, 11.844], [9.518, 2.858, 14.369], [5.815, 7.267, 18.226], [2.256, 9.344, 15.602], [4.548, 4.196, 19.488], [4.982, 2.923, 11.853], [7.149, 3.728, 13.643], [7.045, 5.98, 17.013]]}, "run_times": ["melt and quench of 2 cells with the learned potential PET-MAD, 64 runs (168 atoms): 3,238 to 5,884 s each on 4 vCPUs (AMD EPYC, Intel Xeon).", "r²SCAN relaxation, 128 runs (168 atoms): 125 to 979 s each on 16 vCPUs (AMD EPYC, Intel Xeon).", "HSE06 single point, 4 runs (168 atoms): 448 to 914 s each on 16 vCPUs (AMD EPYC, Intel Xeon)."]}